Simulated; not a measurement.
{"formula": "CaFeSi2O6", "space_group": "C2/c", "property": "relaxed structure and ground state", "method": {"name": "r²SCAN+D3", "program": "dft", "in_general": "The crystal is relaxed with density functional theory in a plane-wave PAW code, using r²SCAN+D3, with spin. That is r²SCAN, a meta-GGA functional, with the D3(BJ) correction for dispersion forces. DFT starts from a learned potential's guess (PET-MAD or PET-OMat) where that lies near the starting structure, and from the starting structure too where the guess goes far. A few collinear magnetic orders are tried wherever a moment survives, and the relaxation keeps the starting symmetry unless such an order lowers it. All this is at 0 K, for perfectly ordered crystals, without zero-point energy, spin–orbit coupling or a Hubbard U. D3 adds an attraction between pairs of atoms, whose strength goes by their elements and their numbers of neighbours. It is used with Becke–Johnson damping and without its three-body term. D4 has one, but its pair terms differ too, since they depend on charges and have other fitted numbers. In the binding between layers, chains or molecules, that difference outweighed the triples in about half of 38 crystals that we compared. For some elements the pairs' strength can change abruptly with the number of neighbours, which put steps of up to 75 meV per atom in the energies of their measured crystals as we scaled the cells. Such steps turned up with Cr, Mn, Fe, Co, Ni, Ge, Mo, Tc, Ru, Pd, In, Sn, W, Re, Tl and Pb, though seldom with some of them."}, "notes": ["The dispersion term of r²SCAN+D3 can change abruptly with an atom's number of neighbours. As we scaled measured crystals' cells, this put steps of up to 43 meV per atom in the energies of some with Fe. We didn't check this crystal or its elements' references for such a step. One could make its cell and energy wrong."], "values": {"volume_Å3_per_atom": 11.1, "density_g_per_cm3": 3.71, "formation_energy_eV_per_atom": -2.837, "band_gap_eV": 1.09, "least_direct_gap_eV": 1.09, "magnetic_order": "antiferromagnetic", "net_spin_moment_μB_per_formula_unit": 0.0, "largest_atomic_spin_moment_μB": 3.43}, "structure": {"cell": {"a": 9.819, "b": 8.946, "c": 5.213, "beta": 104.22}, "sites": [["Ca", "4e", 0, 0.1989, 0.25], ["Fe", "4e", 0, 0.5889, 0.25], ["Si", "8f", 0.2115, 0.0938, 0.7679], ["O", "8f", 0.1203, 0.408, 0.154], ["O", "8f", 0.1359, 0.2485, 0.6753], ["O", "8f", 0.149, 0.0216, 0.0106]], "relaxed_in": "r²SCAN+D3", "starting_structure": "a measured one from the Crystallography Open Database", "before_relaxation": {"space_group": "C2/c", "cell": {"a": 9.845, "b": 9.029, "c": 5.245, "beta": 104.78}, "sites": [["Ca", "4e", 0, 0.1997, 0.25], ["Fe", "4e", 0, 0.5925, 0.25], ["Si", "8f", 0.2122, 0.0924, 0.7675], ["O", "8f", 0.1196, 0.4099, 0.1523], ["O", "8f", 0.1372, 0.2464, 0.6768], ["O", "8f", 0.1499, 0.0197, 0.0074]]}}, "measured": ["Measured at 298 K: a = 9.845 Å, b = 9.029 Å, c = 5.245 Å and β = 104.78° (Redhammer, American Mineralogist, 2006; COD 9010072). The relaxed volume is 1.5% smaller. In the measured cell, the relaxed fractional coordinates put every atom within 0.04 Å of its measured place."], "notes_on_the_results": {"notes": ["Relaxed CaFeSi₂O₆: space group C2/c, 20 atoms in the primitive cell, 11.10 Å³ per atom, 3.71 g/cm³", "Neighbours: Ca has 8 O (4 at 2.33, 2 at 2.63 and 2 at 2.67 Å). Fe has 6 O (2 at 2.07, 2 at 2.13 and 2 at 2.15 Å) [FeO₆ octahedron, angles 81 to 94°]. Si has 4 O at 1.59 to 1.68 Å [SiO₄ tetrahedron, angles 104 to 117°]. O1 has 1 Si at 1.60 Å, 2 Fe at 2.13 and 2.15 Å and 1 Ca at 2.33 Å. O2 has 1 Si at 1.59 Å, 1 Fe at 2.07 Å (Si–O–Fe 146°) and 1 Ca at 2.33 Å. O3 has 2 Si at 1.67 and 1.68 Å (135° apart) and 2 Ca at 2.63 and 2.67 Å. The shortest Fe–Fe distance is 3.05 Å, Si–Si 3.10 Å, Ca–Si 3.12 Å, Ca–Fe 3.22 Å and Fe–Si 3.29 Å.", "Formation energy: −2.837 eV per atom, from fcc Ca (space group Fm-3m), ferromagnetic bcc Fe (space group Im-3m), Si (space group Fd-3m) and O₂ molecules.", "Magnetism: antiferromagnetic, with no net moment. Spins are opposed in half of the Fe–Fe pairs at 3.05 Å. The spins form (1 1 −1) layers 1.4 to 3.0 Å apart, two up and two down. The moments within atomic spheres, whose radii are about 0.4 of each atom's shortest bond and so grow with it, are Fe ±3.43; O1 ±0.06 and 0.00; O2 ±0.04 μB.", "This is the lowest state found from 11 collinear starts. On the structure relaxed from parallel spins, rougher runs with fewer k-points give the states these energies in meV per Fe, by the share of Fe–Fe pairs that are opposed: this order (half at 2.97 Å and all at 5.82 Å), −47; half at 2.97 Å and half at 5.82 Å, −47; none at 2.97 Å and all at 5.82 Å, −1.2; none at 2.97 Å and half at 5.82 Å, −0.7; parallel, 0; all at 2.97 Å and all at 5.82 Å, +26. With each relaxed and with the full k-points, this state lies 77 meV per Fe below parallel spins. The list leaves out further states, from +26 up.", "This order strains the crystal by up to 0.3% and shifts atoms by up to 0.03 Å, which is averaged out in the structure above.", "Band gap (r²SCAN+D3): 1.09 eV, direct. That is in the zone of the magnetic cell, which is twice as large as the crystal's primitive cell and folds its bands."]}, "run_times": {"this_calculation": ["r²SCAN+D3 single point, 4 runs (20 atoms): from 6 s (60 k-points, light settings) to 30 s (60 k-points, spin-polarised, light settings) on 4 vCPUs (AMD EPYC), summing to 87 s.", "r²SCAN+D3 single point, 13 runs (spin-polarised): from 10 s (40 atoms, 32 k-points, light settings) to 1.8 min (40 atoms, 96 k-points) on 16 vCPUs, summing to 6.8 min.", "r²SCAN+D3 relaxation, 3 runs (spin-polarised): from 51 s (20 atoms, 180 k-points, 3 steps) to 2.4 min (20 atoms, 90 k-points, 10 steps) on 16 vCPUs, summing to 5.0 min.", "r²SCAN+D3 single point with band energies, 2 runs (40 atoms, 96 k-points, spin-polarised): 67 s (bands at 46 k-points) and 2.0 min (bands at 107 k-points) on 16 vCPUs (AMD EPYC).", "s-dftd3, D3 dispersion energies at several volumes (20 atoms): 1 s on 4 vCPUs (AMD EPYC).", "Together these used 4.1 vCPU-hours."]}}